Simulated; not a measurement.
{"formula": "TiGe2", "space_group": "Fddd", "property": "dilute substitutional solute", "of": {"solute": "Au"}, "method": {"name": "r²SCAN supercell, relaxed in a fixed cell and corrected for its strain", "program": "dft", "known_error": "In pure non-magnetic metals, plain r²SCAN missed 22 measured heats of solution by 0.13 eV on average and up to 0.5, 32 changes of volume by 0.6 Å³ and up to 3.8, with transition metals' the worst, and 18 bindings with a vacancy by 0.07 eV and up to 0.2, and all three heats at saturation were 0.3 to 0.7 eV too high; no compound was checked."}, "notes": ["One atom of Au took the place of one of Ge or Ti in a supercell of 48 atoms that repeats every 10.0 Å, and the atoms were relaxed in the fixed cell. Each of two unlike sites was calculated.", "No site between the atoms was calculated. Each relaxation kept its starting symmetry, so a lower form with less would have been missed. Zero-point motion and the entropy of vibrations are left out.", "The remaining notes are on the crystal's structure and ground state.", "A real form can lie above another if it is made at high pressure or temperature. DFT can also misrank two forms, as r²SCAN puts rutile above anatase, and hcp Co above bcc."], "caution": "The crystal's structure or ground state is in some doubt; see the notes after the results.", "structure": {"origin_choice": 2, "cell": {"a": 5.031, "b": 8.618, "c": 8.755}, "sites": [["Ti", "8a", 0.125, 0.125, 0.125], ["Ge", "16f", 0.125, 0.4572, 0.125]], "relaxed_in": "r²SCAN", "starting_structure": "a calculated one from the Materials Project"}, "values": {"replaces": "Ge", "heat_of_solution_from_its_element_eV": 0.81, "chemical_potential_of_the_replaced_atom_for_that_heat_from_its_element_eV": 0.0, "heat_of_solution_at_saturation_eV": 0.88, "change_of_volume_Å3_per_solute_atom": 6.0}, "ground_state": {"method": "r²SCAN", "program": "dft", "energy_above_hull_meV_per_atom": 48, "magnetic_order": "none"}, "notes_on_the_results": {"notes": ["Its heat of solution on Ge is 0.81 eV, counted from fcc Au (space group Fm-3m). That is for the growth of the host that favours the solute most, with a chemical potential, counted from the element at 0 K, of 0.00 eV for Ge, in equilibrium with solid Ti₅Ge₄ from the Materials Project. It would be 1.88 eV on Ti, in the growth that favours each. At saturation the heat on Ge is 0.88 eV, with chemical potentials, counted from the elements at 0 K, of −0.06 eV for Au and 0.00 eV for Ge, in equilibrium with solid TiAu₂ from the Materials Project. The higher that is, the less dissolves. The host lies 48 meV per atom above its competing phases, which set the chemical potentials. Its own atoms' are on average that much higher, and one element's may be several times that, which would shift the heats.", "Relaxing moves the nearest atoms: 5 Ti by 0.06 Å outwards on average; 5 Ge by between 0.11 Å inwards and 0.01 Å outwards. By the cell's stress and the host's bulk modulus, each atom of Au would swell the crystal by 6.0 Å³, or 38% of a mean atom's volume. For the fixed cell's strain, 0.01 eV has been taken off its energy there. No moment was put on the solute.", "The remaining notes are on the crystal's structure and ground state.", "Another structure of this formula, one built by analogy with a form of HfGe₂, in space group Cmcm, lies 10 meV per atom below the crystal."]}, "run_times": {"this_property": ["Choice of a supercell: 3 s on 16 vCPUs (AMD EPYC).", "r²SCAN single point, 3 runs (6 atoms, 12×12×12 k-mesh): 22 to 30 s each on 4 vCPUs (AMD EPYC), summing to 79 s.", "r²SCAN single point, 4 runs (48 atoms): from 55 s (3×3×3 k-mesh, spin-polarised) to 3.5 min (6×6×6 k-mesh) on 16 vCPUs (AMD EPYC), summing to 8.3 min.", "r²SCAN relaxation in a fixed cell, 4 runs (48 atoms, 3×3×3 k-mesh): from 34 s (4 steps) to 57 s (5 steps) on 16 vCPUs (AMD EPYC), summing to 3.1 min.", "Together these used 3.1 vCPU-hours.", "Its runs, timed or not, include those on the perfect crystal, but not any shared ones behind its elements' energies and its competing phases."]}}